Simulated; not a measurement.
{"formula": "MnFe2O4", "space_group": "Fd-3m", "property": "the elastic constants, and the bulk, shear and Young's moduli", "method": {"name": "small strains, starting from the crystal as relaxed in revPBE+D3", "program": "our DFT code", "run_in": "revPBE+D3", "as_run": ["Our DFT code strained the relaxed crystal, in revPBE+D3."], "in_general": "The cell is strained slightly along each independent direction, its atoms are relaxed, and the elastic constants are read from the stresses, in the ground state's own method and magnetic order. The moduli are Hill's means for a dense polycrystal at 0 K. They say how a perfect crystal gives at first, and nothing of when it yields or breaks. Our DFT code, VASP or ABINIT gives the forces and stresses, and our own scripts fit the constants to them. Outside our DFT code they also relax the atoms, and they correct VASP's stress for its cutoff.", "caveats": ["The ground state's runs didn't search the filling of the open d or f shell, so a state of lower energy, perhaps with a gap, may have been missed.", "It is calculated as a normal spinel, with all the Mn on the tetrahedral sites. Real samples are partly inverted."]}, "notes": ["Our DFT code strained the relaxed crystal, in revPBE+D3."], "caution": "Some of these results are doubtful; see the notes after them.", "values": {"bulk_modulus_in_GPa": 153, "shear_modulus_in_GPa": 48, "Young's_modulus_in_GPa": 130}, "structure": {"origin_choice": 2, "cell": {"a": 8.42}, "sites": [["Mn", "8a", 0.125, 0.125, 0.125], ["Fe", "16d", 0.5, 0.5, 0.5], ["O", "32e", 0.2554, 0.2554, 0.2554]], "relaxed_in": "revPBE+D3", "starting_structure": "a measured one from the Crystallography Open Database"}, "notes_on_the_results": {"notes": ["Elastic constants in GPa (atoms relaxed under strains of about 2%): C₁₁ = 194, C₁₂ = 132, C₄₄ = 64.6.", "A polycrystal, by Hill's mean: bulk modulus 153 GPa, shear modulus 48.0 GPa, Young's modulus 130 GPa, Poisson's ratio 0.36."], "on_the_method": {"caveats": ["D3's coefficients change steeply with this crystal's size, which may have given it a false cell, energy, modulus or magnetic order."]}}, "run_times": {"this_calculation": ["Our DFT code, revPBE+D3 relaxation in a fixed cell for the elastic constants, 3 runs (14 atoms, 12×12×12 k-mesh, spin-polarised): from 29 s (2 steps) to 3.0 min (5 steps) on 16 vCPUs, summing to 5.1 min."]}}